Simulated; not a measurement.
{"formula": "ZrRh3In2", "space_group": "Cmmm", "property": "orbital make-up of the electronic states", "method": {"name": "r²SCAN, with Löwdin's projections of the states", "program": "our DFT code", "known_error": "In our tests on 61 crystals, our DFT code and VASP agreed within 0.05 eV on a centre and 1 point on a share nine times in ten, but another choice of orbitals often changes a share by 10 to 60% of itself, and typically moves a centre by 0.1 eV, or by 0.3 for an early metal's d and 0.7 for a metal's p."}, "notes": ["Our DFT code projects the states on free atoms' orbitals, made orthogonal by Löwdin's method, and our own script averages over energy, so counts and shares are approximate.", "A shell's centre is the mean energy of the middle 80% of its filled states, over all its element's atoms, and its marks are the means around their 10% and 90% points. Its count includes its share of the bonds, so a formally empty shell has one too.", "Energies are from the Fermi level, and states are counted down to −12 eV, or −17 for Zr 4d, In 5s and In 5p. A shell may have gaps between its marks, so its centre is a mean and needn't be a level. Weight in a distant band can pull a mark far out, and the centre too.", "Densities of states are of both spins, and are converged to about 5%, except beside narrow peaks and in dips. Those at the Fermi level are averaged over about 0.1 eV, so beside a steep edge they take in its tail.", "The rest of the states lies in shells that aren't named, such as most elements' outer s, or in no orbital, as between the atoms. Most metals' empty p shells aren't projected on, so their neighbours' counts and shares take in part of that weight.", "These states are calculated without spin–orbit coupling, which would split In 5p."], "values": {"filled_shells": {"Zr 4d": {"electrons_per_atom": 2.8, "centre_eV": -3.23, "lower_mark_eV": -5.2, "upper_mark_eV": -1.0}, "Rh 4d": {"electrons_per_atom": 8.4, "centre_eV": -2.81, "lower_mark_eV": -4.4, "upper_mark_eV": -1.4}, "In 5s": {"electrons_per_atom": 1.0, "centre_eV": -6.94, "lower_mark_eV": -8.9, "upper_mark_eV": -3.4}, "In 5p": {"electrons_per_atom": 2.1, "centre_eV": -3.91, "lower_mark_eV": -7.2, "upper_mark_eV": -1.2}}, "states_at_the_fermi_level_per_eV_per_atom": 0.5, "mean_states_per_eV_per_atom_in_ranges_from_the_fermi_level": {"−1.5 to 0 eV": 0.41, "−0.3 to 0 eV": 0.49, "0 to 0.3 eV": 0.5, "0 to 1.5 eV": 0.54}, "shares_at_the_fermi_level_percent": {"Rh 4d": 58, "In 5p": 17, "Zr 4d": 13, "In 5s": 2, "the rest": 9}, "states_at_the_fermi_level_per_eV_per_atom_of_its_element": {"Zr 4d": 0.39, "Rh 4d": 0.58, "In 5s": 0.035, "In 5p": 0.26}}, "structure": {"cell": {"a": 4.638, "b": 13.933, "c": 6.253}, "sites": [["Zr", "4i", 0, 0.1618, 0], ["Rh", "4k", 0, 0, 0.2578], ["Rh", "8n", 0, 0.3294, 0.2441], ["In", "2b", 0.5, 0, 0], ["In", "2c", 0.5, 0, 0.5], ["In", "4j", 0, 0.1678, 0.5]], "relaxed_in": "r²SCAN", "starting_structure": "a calculated one from the Alexandria database"}, "ground_state": {"method": "r²SCAN", "program": "our DFT code", "energy_above_hull_meV_per_atom": 26, "magnetic_order": "none"}, "notes_on_the_results": {"notes": ["Within 1.5 eV of the Fermi level the density of states, per eV and atom and averaged over about 0.1 eV, is highest (0.92) at the lower end of that range. Within 1.5 eV of the Fermi level it is lowest (0.21) at −0.60 eV."]}, "run_times": {"this_property": ["Our DFT code, r²SCAN single point with density of states (12 atoms, 384 k-points, 2,475-point k-mesh for the density of states): 53 s on 16 vCPUs (AMD EPYC)."]}}